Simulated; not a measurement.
{"formula": "CdSnSbAs", "space_group": "Cc", "property": "Seebeck coefficient against doping and temperature", "of": {"carriers": "holes"}, "method": {"name": "Boltzmann equation at a constant relaxation time, on HSE06's bands with spin–orbit coupling, as our own script fitted them to its levels and r²SCAN's", "program": "The DFT code and BoltzTraP2 26.3.1", "known_error": "In our tests on five undoped semimetals at 300 K, it had the wrong sign in two, and missed the measured coefficients by 8 to 79 μV/K, while it gave another, Fe₂VAl, a false gap of about 1 eV. In later tests with the DFT code on ScAs and WSi₂, whose bands overlap by over 1 eV, it had the right signs, and missed their small coefficients by up to 7 μV/K. In our tests on 16 doped crystals with gaps under 1 eV in r²SCAN, it missed 66 measured coefficients by 20 μV/K in the median, and nine in ten by under 70."}, "notes": ["BoltzTraP2 interpolated the bands from 411 k-points that symmetry leaves distinct, and misses further points near the edges by about 10 meV.", "The undoped values hang on the gap, and the coefficient above all on the assumption that electrons and holes have the same relaxation time. At 300 K they hold only for a perfect crystal, since a real one's defects can outnumber so few carriers.", "Each mass is that of one parabolic band with as many holes and the same conductivity or Seebeck coefficient. Those are of the holes alone, and count the undoped crystal's own among them.", "The values without an axis are for grains of all orientations side by side. In so low a symmetry the axes are the conductivity's principal ones, which are found anew at each doping and temperature.", "While one sign of carrier conducts, the coefficient depends on how the relaxation time changes with energy, and not on its length. The second set of values has scattering in proportion to the density of states, which in doped crystals missed measurements by more, nearly always falling short, and sometimes had the wrong sign.", "Doping only moves the Fermi level in the static crystal's bands, which is crude at 10²¹ per cm³. Phonon drag and polarons are left out, and whether the crystal can be so doped or so heated isn't calculated."], "caution": "Some of these results are doubtful; see the notes after them.", "values": {"net_doping_per_cm3": [1e+18, 1e+19, 1e+20, 1e+21], "seebeck_coefficient_microvolt_per_K": {"300 K": [285, 187, 72, 28], "600 K": [-25, 254, 142, 56], "900 K": [-59, 161, 194, 82]}, "seebeck_coefficient_with_scattering_by_density_of_states_microvolt_per_K": {"300 K": [-171, 40, 17, -1], "600 K": [-120, -178, 30, 3], "900 K": [-71, -131, -67, 10]}, "seebeck_coefficient_by_axis_microvolt_per_K": {"best conducting": {"300 K": [288, 173, 65, 28], "600 K": [-4, 246, 133, 55], "900 K": [-46, 170, 186, 80]}, "second": {"300 K": [288, 203, 76, 26], "600 K": [-29, 264, 146, 53], "900 K": [-63, 163, 196, 78]}, "third": {"300 K": [272, 204, 82, 30], "600 K": [-57, 258, 155, 61], "900 K": [-75, 141, 207, 89]}}, "conductivity_over_relaxation_time_1e18_per_ohm_m_s": {"300 K": [0.12, 0.88, 7.0, 48], "600 K": [0.41, 0.82, 6.6, 47], "900 K": [1.1, 1.1, 6.2, 46]}, "conductivity_over_relaxation_time_by_axis_1e18_per_ohm_m_s": {"best conducting": {"300 K": [0.19, 1.5, 9.7, 62], "600 K": [0.55, 1.2, 9.1, 61], "900 K": [1.4, 1.5, 8.4, 58]}, "second": {"300 K": [0.089, 0.7, 6.5, 45], "600 K": [0.36, 0.71, 6.1, 44], "900 K": [1.0, 0.97, 5.7, 42]}, "third": {"300 K": [0.063, 0.49, 4.7, 38], "600 K": [0.32, 0.53, 4.6, 38], "900 K": [0.91, 0.8, 4.5, 37]}}, "undoped_seebeck_coefficient_microvolt_per_K": {"300 K": -153, "600 K": -99, "900 K": -80}, "undoped_seebeck_coefficient_with_scattering_by_density_of_states_microvolt_per_K": {"300 K": -170, "600 K": -87, "900 K": -62}, "undoped_seebeck_coefficient_by_axis_microvolt_per_K": {"best conducting": {"300 K": -133, "600 K": -86, "900 K": -69}, "second": {"300 K": -161, "600 K": -103, "900 K": -85}, "third": {"300 K": -178, "600 K": -114, "900 K": -93}}, "undoped_conductivity_over_relaxation_time_1e18_per_ohm_m_s": {"300 K": 0.088, "600 K": 0.53, "900 K": 1.2}, "undoped_conductivity_over_relaxation_time_by_axis_1e18_per_ohm_m_s": {"best conducting": {"300 K": 0.12, "600 K": 0.69, "900 K": 1.5}, "second": {"300 K": 0.076, "600 K": 0.47, "900 K": 1.1}, "third": {"300 K": 0.071, "600 K": 0.43, "900 K": 1.0}}, "undoped_carriers_of_each_sign_per_cm3": {"300 K": 7.6e+16, "600 K": 7e+17, "900 K": 2.3e+18}, "fermi_level_below_the_valence_band_top_eV": {"300 K": [-0.02, 0.05, 0.18, 0.49], "600 K": [-0.12, -0.01, 0.15, 0.48], "900 K": [-0.2, -0.09, 0.11, 0.46]}, "conductivity_mass_in_electron_masses": {"300 K": [0.26, 0.32, 0.4, 0.58], "600 K": [0.36, 0.37, 0.43, 0.59], "900 K": [0.41, 0.42, 0.46, 0.62]}, "seebeck_mass_in_electron_masses": {"300 K": [0.3, 0.4, 0.53, 0.93], "600 K": [0.47, 0.49, 0.61, 0.95], "900 K": [0.59, 0.6, 0.68, 0.96]}, "highest_power_factor_over_relaxation_time_1e10_W_per_m_K2_s": {"300 K": 4.8, "600 K": 16, "900 K": 31}, "doping_at_that_power_factor_per_cm3": {"300 K": 3e+20, "600 K": 3e+20, "900 K": 6e+20}, "seebeck_coefficient_at_that_power_factor_microvolt_per_K": {"300 K": 55, "600 K": 92, "900 K": 101}, "with_a_coefficient_of_at_least_100_microvolt_per_K": {"highest_power_factor_over_relaxation_time_1e10_W_per_m_K2_s": {"300 K": 3.9, "600 K": 16}, "doping_at_that_power_factor_per_cm3": {"300 K": 3e+19, "600 K": 3e+20}, "seebeck_coefficient_at_that_power_factor_microvolt_per_K": {"300 K": 120, "600 K": 100}}, "gap_of_these_bands_eV": 0.09}, "structure": {"cell": {"a": 8.949, "b": 8.951, "c": 7.598, "beta": 125.32}, "sites": [["Cd", "4a", 0, 0.1382, 0], ["Sn", "4a", 0.0237, 0.3849, 0.5001], ["Sb", "4a", 0.1389, 0.1237, 0.7504], ["As", "4a", 0.1379, 0.3771, 0.2497]], "relaxed_in": "r²SCAN+rVV10", "starting_structure": "a calculated one from the Open Quantum Materials Database"}, "ground_state": {"method": "r²SCAN+rVV10", "program": "dft", "energy_above_hull_meV_per_atom": 9, "magnetic_order": "none"}, "notes_on_the_results": {"notes": ["The bands are r²SCAN's, corrected by a fit to HSE06's own levels at 62 k-points. Near the edges the fit misses a point that is left out of it by about 20 meV, on average.", "The bands have a gap of 0.09 eV, against a gap of 0.02 eV in r²SCAN with spin–orbit coupling. A narrow gap or an overlap can change much with the method, and these results with it. HSE06 was made self-consistent on a thin k-mesh, which can widen a narrow gap by about 0.05 eV.", "Within 0.3 eV of their top, the valence bands have maxima at a point near k = (0.01, 0.04, 0) (one valley, with one spin) and at a point near k = (0.04, 0.01, −0.02) (2 valleys, with one spin, 0.02 eV lower). Here k is in the reciprocal axes of the conventional cell. Near the valence band's top the fit misses one of HSE06's own levels by 38 meV, so a valley there may be only the fit's, and the holes' masses and coefficients may be well off. Valleys with a barrier of under 15 meV between them count as one. Where the coupling parts the spins, a valley that is named for a point may lie beside it.", "If the real crystal has a gap, even HSE06 may leave it too narrow or closed, since the structure was relaxed without one, which can move the bonds that set it.", "The undoped crystal's own electrons and holes change the coefficient by 10 μV/K or more up to 10¹⁸ per cm³ at 300 K, up to 10¹⁹ at 600 K and up to 10¹⁹ at 900 K, and the second set's often at heavier doping and lower temperature too. Those values, of which some even have their sign reversed, hang on the gap, and on giving electrons and holes the same relaxation time.", "The highest power factor is sought among the dopings of 10¹⁷ to 10²¹ per cm³ that give the coefficient the carriers' own sign, and leave the Fermi level within 0.5 eV of the gap. At 300 and 600 K its coefficient is under 100 μV/K in size, so the carriers' own conduction of heat would leave a poor thermoelectric.", "The remaining notes are on the crystal's structure and ground state.", "The ground state's bands, in r²SCAN+rVV10, touch or overlap only slightly, and that functional can close a real gap."]}, "run_times": {"this_property": ["r²SCAN single point, 2 runs (8 atoms): 6 s (36 k-points) and 35 s (384 k-points) on 4 vCPUs.", "r²SCAN single point with band energies, 3 runs (8 atoms, 200 k-points): from 9 s (bands at 32 k-points) to 24 s (bands at 17 k-points) on 16 vCPUs, summing to 53 s.", "r²SCAN single point with band energies (8 atoms, 200 k-points, bands at 4 k-points): 29 s on 4 vCPUs (Intel Xeon 6975P-C).", "r²SCAN+SOC single point with band energies, 9 runs (8 atoms, 200 k-points): from 35 s (bands at 3 k-points) to 88 s (bands at 118 k-points) on 16 vCPUs (AMD EPYC), summing to 8.8 min.", "Gaussian-process model of a hybrid's correction to the bands, 5 runs: 2 to 3 s each on 4 vCPUs (AMD EPYC), summing to 12 s.", "HSE06+SOC single point with band energies, 4 runs (8 atoms, 16 k-points, light settings): from 3.9 min to 8.0 min (both of those: bands at 12 k-points) on 16 vCPUs (AMD EPYC), summing to 21 min.", "BoltzTraP2, band interpolation and Boltzmann transport (8 atoms, 10 bands, 411 irreducible k-points): 22 s on 4 vCPUs (AMD EPYC).", "BoltzTraP2, band interpolation and search for valleys (8 atoms, 10 bands, 411 irreducible k-points): 17 s on 4 vCPUs (AMD EPYC).", "Together these used 8.4 vCPU-hours."]}}